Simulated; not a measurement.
{"formula": "Ag8Zn3Al2", "space_group": "C2/m", "property": "plasma frequency and Fermi velocity", "method": {"name": "r²SCAN", "program": "The DFT code and BoltzTraP2 26.3.1", "known_error": "In our tests on 28 metals, its plasma frequencies missed the measured ones by 13% in the median and were mostly too high, most of all in the magnets Fe and FeSn, at 1.7 and 2.6 times the measured."}, "notes": ["BoltzTraP2 interpolated the bands from 5538 irreducible k-points. The sums over the Fermi surface are at 300 K, without spin–orbit coupling. The plasma frequency is Drude's, unscreened. All electrons are taken to have one mean free path λ, which isn't calculated. Correlations that make electrons heavier are left out."], "values": {"plasma_frequency_eV": 5.27, "rms_fermi_velocity_1e5_m_per_s": 8.34, "resistivity_times_mean_free_path_1e-16_ohm_m2": 15.9, "lowest_plasma_frequency_eV": 4.93, "highest_plasma_frequency_eV": 5.77, "resistivity_times_mean_free_path_along_best_axis_1e-16_ohm_m2": 13.8, "resistivity_times_mean_free_path_along_worst_axis_1e-16_ohm_m2": 18.7}, "structure": {"cell": {"a": 11.325, "b": 7.455, "c": 5.412, "beta": 99.35}, "sites": [["Ag", "4i", 0.1971, 0, 0.2987], ["Ag", "4i", 0.4107, 0, 0.6356], ["Ag", "8j", 0.1211, 0.3113, 0.9241], ["Zn", "2a", 0, 0, 0], ["Zn", "4h", 0, 0.173, 0.5], ["Al", "4i", 0.1972, 0, 0.779]], "relaxed_in": "r²SCAN", "starting_structure": "a calculated one from the Alexandria database"}, "ground_state": {"method": "r²SCAN", "program": "dft", "energy_above_hull_meV_per_atom": 85, "magnetic_order": "none"}, "notes_on_the_results": {"notes": ["The plasma frequency is 5.77 eV at 11° from the normal to the bc plane, 5.09 along b and 4.93 at 11° from c, with a root mean square of 5.27. On their own k-mesh, these sums have 0.27 states per eV and atom at the Fermi level.", "The resistivity times λ is 13.8 × 10⁻¹⁶ Ω m² at 18° from the normal to the bc plane, 16.0 along b and 18.7 at 18° from c, with a harmonic mean of 15.9."]}, "run_times": {"this_property": ["r²SCAN single point with band energies, 15 runs (13 atoms, 216 k-points): from 15 s (bands at 275 k-points) to 99 s (bands at 923 k-points) on 16 vCPUs, summing to 11 min.", "BoltzTraP2, band interpolation and Boltzmann transport, 4 runs (13 atoms, 5 bands): from 7 s (95 irreducible k-points) to 30 s (1,946 irreducible k-points) on 4 vCPUs (AMD EPYC), summing to 61 s.", "BoltzTraP2, band interpolation and Boltzmann transport (13 atoms, 5 bands, 5,538 irreducible k-points): 70 s on 32 vCPUs (AMD EPYC).", "Together these used 3.6 vCPU-hours."]}}